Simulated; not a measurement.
{"formula": "Pd2VSe4", "space_group": "C2/m", "property": "plasma frequency and Fermi velocity", "method": {"name": "r²SCAN", "program": "The DFT code and BoltzTraP2 26.3.1", "known_error": "In our tests on 28 metals, its plasma frequencies missed the measured ones by 13% in the median and were mostly too high, most of all in the magnets Fe and FeSn, at 1.7 and 2.6 times the measured."}, "notes": ["BoltzTraP2 interpolated the bands from 5212 irreducible k-points. The sums over the Fermi surface are at 300 K, without spin–orbit coupling. The plasma frequency is Drude's, unscreened. All electrons are taken to have one mean free path λ, which isn't calculated. Correlations that make electrons heavier are left out.", "These are the figures of the magnetic order that is given, and can change much with that order.", "The remaining notes are on the crystal's structure and ground state.", "A non-collinear magnetic order, of which none was calculated, may be lower.", "Without a U, r²SCAN can turn an insulating sulfide or selenide with moments into a metal, as r²SCAN did GaV₄S₈ in our tests, though most such metals had no gap in HSE06 either.", "r²SCAN can give a metal moments that are too large, or that the real one lacks, and can choose the wrong order."], "values": {"plasma_frequency_eV": 2.7, "rms_fermi_velocity_1e5_m_per_s": 3.29, "resistivity_times_mean_free_path_1e-16_ohm_m2": 24.4, "lowest_plasma_frequency_eV": 1.93, "highest_plasma_frequency_eV": 3.41, "resistivity_times_mean_free_path_along_best_axis_1e-16_ohm_m2": 15.4, "resistivity_times_mean_free_path_along_worst_axis_1e-16_ohm_m2": 45.1}, "structure": {"cell": {"a": 12.704, "b": 3.752, "c": 6.518, "beta": 118.96}, "sites": [["Pd", "4i", 0.2617, 0, 0.2898], ["V", "2a", 0, 0, 0], ["Se", "4i", 0.114, 0, 0.4442], ["Se", "4i", 0.374, 0, 0.0373]], "relaxed_in": "r²SCAN", "starting_structure": "a calculated one from the Alexandria database"}, "ground_state": {"method": "r²SCAN", "program": "dft", "energy_above_hull_meV_per_atom": 94, "magnetic_order": "antiferromagnetic"}, "notes_on_the_results": {"notes": ["The plasma frequency is 3.41 eV along b, 2.56 at 20° from the normal to the ab plane and 1.93 at 20° from a, with a root mean square of 2.70. On their own k-mesh, these sums have 0.50 states per eV and atom at the Fermi level.", "The resistivity times λ is 15.4 × 10⁻¹⁶ Ω m² along b, 27.9 at 24° from the normal to the ab plane and 45.1 at 4° from [10−1], with a harmonic mean of 24.4."]}, "run_times": {"this_property": ["r²SCAN single point with band energies, 21 runs (14 atoms, 432 k-points, spin-polarised): from 42 s (bands at 521 k-points) to 2.6 min (bands at 320 k-points) on 16 vCPUs, summing to 33 min.", "BoltzTraP2, band interpolation and Boltzmann transport, 4 runs (14 atoms, 16 bands): from 4 s (82 irreducible k-points) to 13 s (1,574 irreducible k-points) on 4 vCPUs (Intel Xeon), summing to 26 s.", "BoltzTraP2, band interpolation and Boltzmann transport (14 atoms, 16 bands, 5,212 irreducible k-points): 68 s on 32 vCPUs (Intel Xeon).", "Together these used 9.4 vCPU-hours."]}}